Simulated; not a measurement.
{"molecule": "ZrCl3(NCO)", "what": "The cross section and rate for the ionisation of trichloro(isocyanato)zirconium by electrons, with its polarisability, in the gas", "formula": "CCl3NOZr", "ligands": {"NCO": "isocyanato"}, "about": "Each species is calculated as one molecule in vacuum, in its lowest form found. Molecules are chosen to fill series, and some have never been made.", "series": ["The ions of MCl3(NCO), in the gas", "The ions of Zr(NCO)X3, in the gas", "The ions of ZrCl3X, in the gas", "The ions of ZrCl₄₋ₙ(NCO)ₙ, in the gas"], "method": {"structure": "The lowest form found of the neutral, a singlet, from starts that the learned potential OrbMol-v2 proposed. It was relaxed in ωB97X-D3(BJ), in PySCF.", "cross_section": "The binary-encounter-Bethe (BEB) model of Kim and Rudd (Phys. Rev. A 50, 3954), a formula with no fitted constant, on the binding and kinetic energies of Hartree–Fock orbitals from PySCF 2.15.1. Those are in def2-TZVP. The level with the largest share (93%) of the orbital that ωB97X-D3(BJ)'s ion lacks is moved to ωB97M-V's vertical ionisation energy, as is any that lies above that, and the others keep Hartree–Fock's energies, which are often too deep. The rates depend strongly on those levels, so they're rougher than the peak. It's the total over all the ions that a collision gives, but leaves out excitation followed by autoionisation. Orbitals of like energies are listed together. Atoms beyond Ne have that basis uncontracted, and SBKJC core potentials, after Huo and Kim (Chem. Phys. Lett. 319, 576). Ionisation from those cores is left out.", "on_G₀W₀'s_levels": "The same sum, on ωB97X-D3(BJ)'s orbitals in that basis, with their binding energies from PySCF's G₀W₀ (density-fitted, by analytic continuation), and with no level moved. Each estimates a band of the photoelectron spectrum, without spin–orbit coupling, though beyond about 20 eV a real band often breaks up into satellites. Levels that DFT puts deeper than 40 eV only keep DFT's energies, and are marked so. A level's make-up is Löwdin's, in the free atoms' orbitals.", "dipole_and_polarisability": "ωB97M-V without its VV10 term, in PySCF, with all electrons in x2c-TZVPPall and diffuse functions. The polarisability is the electronic part alone, from the dipole in small static fields."}, "checks_against_measurements": ["On 1 measured peak cross section of a transition metal's compound, BEB on Hartree–Fock's levels is off by 0.30 Å² (2.0%), but that is too few to judge. BEB on G₀W₀'s levels is off by 9.7%.", "The rates, and the cross sections away from the peak, aren't checked.", "On 23 measured first photoelectron bands of transition metals' compounds (mostly closed shells), G₀W₀ is off by a mean of 0.25 eV (2.6%) and at most 0.7 eV, which passes the limit of 5% that was set beforehand. Their deeper levels aren't checked.", "On 16 measured polarisabilities (of hydrides, halides, three metallocenes and OsO4), ωB97M-V is off by a mean of 0.31 Å³ (3.6%), which passes the limit of 6% that was set beforehand, as do its trends. It had no case like this one, so this counts as unchecked."], "vertical_ionisation_energy_eV": {"ωB97M-V": 11.47, "PBE0-D3(BJ)": 11.12, "r²SCAN-D4": 10.8, "B2GP-PLYP-D3(BJ)": 11.57, "CCSD(T)": 11.5}, "Hartree–Fock_orbitals_[binding_eV,kinetic_eV,electrons]": [[12.7, 41.5, 4, "moved to the ionisation energy"], [12.9, 23.6, 2], [13.4, 27.7, 4], [13.7, 22.1, 2], [14.0, 24.2, 4], [14.7, 26.0, 6], [18.2, 46.7, 4], [19.3, 57.1, 2], [21.0, 68.9, 2], [29.7, 16.2, 6], [34.1, 59.8, 2], [40.6, 75.5, 2], [44.4, 40.4, 6], [71.7, 27.8, 2], [310.9, 435.9, 2], [424.4, 601.8, 2], [561.5, 794.4, 2]], "BEB_cross_section_Å²": {"12 eV": 0.0844, "15 eV": 1.25, "20 eV": 4.93, "30 eV": 10.2, "50 eV": 14.8, "70 eV": 16.0, "100 eV": 15.8, "200 eV": 12.7, "500 eV": 7.58, "1000 eV": 4.62}, "its_peak": {"eV": 80, "Å²": 16.0}, "BEB_rate_coefficient_for_Maxwellian_electrons_m³_per_s": {"kT = 2 eV": {"value": 1.8e-16, "with_the_methods'_highest_and_lowest_ionisation_energies": [1.7e-16, 2.2e-16]}, "kT = 3 eV": {"value": 2e-15, "with_the_methods'_highest_and_lowest_ionisation_energies": [2e-15, 2.3e-15]}, "kT = 5 eV": {"value": 1.6e-14, "with_the_methods'_highest_and_lowest_ionisation_energies": [1.6e-14, 1.8e-14]}, "kT = 10 eV": {"value": 9.9e-14, "with_the_methods'_highest_and_lowest_ionisation_energies": [9.9e-14, 1e-13]}}, "on_G₀W₀'s_levels": {"G₀W₀_levels_[binding_eV,kinetic_eV,electrons,make-up]": [[11.7, 45.6, 4, "44% N 2p, 27% Cl 3p"], [12.1, 24.0, 2, "100% Cl 3p"], [12.5, 27.0, 4, "83% Cl 3p"], [12.7, 22.5, 2, "93% Cl 3p"], [13.1, 24.8, 4, "75% Cl 3p"], [13.6, 26.3, 6, "81% Cl 3p"], [16.4, 46.2, 4, "42% O 2p, 37% C 2p"], [16.8, 59.5, 2, "40% N 2p, 27% O 2p"], [18.2, 68.6, 2, "43% O 2p"], [24.8, 16.2, 6, "90% Cl 3s"], [29.0, 61.4, 2, "43% N 2s, 26% C 2p"], [34.6, 76.7, 2, "55% O 2s"], [39.0, 40.3, 6, "96% Zr 4p"], [63.1, 27.9, 2, "97% Zr 4s", "DFT's"], [284.1, 435.2, 2, "99% C 1s", "DFT's"], [393.1, 601.2, 2, "100% N 1s", "DFT's"], [524.9, 793.7, 2, "100% O 1s", "DFT's"]], "BEB_cross_section_Å²": {"12 eV": 0.0425, "15 eV": 2.02, "20 eV": 6.31, "30 eV": 12.2, "50 eV": 17.1, "70 eV": 18.3, "100 eV": 17.9, "200 eV": 14.3, "500 eV": 8.41, "1000 eV": 5.11}, "its_peak": {"eV": 76, "Å²": 18.3}, "BEB_rate_coefficient_for_Maxwellian_electrons_m³_per_s": {"kT = 2 eV": 2.5e-16, "kT = 3 eV": 2.7e-15, "kT = 5 eV": 2.1e-14, "kT = 10 eV": 1.2e-13}, "agreement": "Its first level, at 11.70 eV, is 2% above ωB97M-V's vertical ionisation energy. Its peak is 14% above that on Hartree–Fock's levels, and its rate at kT = 3 eV is 35% above theirs."}, "in_ωB97M-V": {"dipole_moment_D": 0.26, "mean_polarisability_Å³": 15.9}, "atoms_in_ωB97X-D3(BJ)_Å": "Zr 0.000 0.000 0.000; Cl 0.094 -1.270 -1.939; Cl 0.374 2.233 -0.500; Cl -2.076 -0.247 1.005; O 3.103 -1.380 2.754; C 2.279 -1.013 2.024; N 1.421 -0.632 1.264", "run_times": ["ωB97X-D3(BJ) relaxations of a neutral species, with its vibrations, and its single points in four functionals and with spin–orbit coupling, and its ions at that structure, its Hartree–Fock orbitals and its dipole in small fields, in PySCF (7 atoms): 927 s on 8 vCPUs (AMD EPYC).", "ωB97X-D3(BJ) single points of a neutral and its cation, with the neutral's Hartree–Fock orbitals and G0W0 levels, in PySCF (7 atoms): 153 s on 8 vCPUs (AMD EPYC)."]}